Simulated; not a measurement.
{"defect": "a vacancy of Ga", "place": "5.4 Å into the In₀.₅Ga₀.₅As from interface 2, the lower As-terminated (001) face of In₀.₅Ga₀.₅As under Al₂O₃", "stack": "Al₂O₃ on As-terminated In₀.₅Ga₀.₅As(001)", "series": ["the Ga vacancy in a stack of Al₂O₃ on As-terminated In₀.₅Ga₀.₅As(001), by its depth at interface 2, the lower As-terminated (001) face of In₀.₅Ga₀.₅As under Al₂O₃"], "model": "The clean cell has 247 atoms and is 11.8 × 11.7 Å in the plane. It repeats 20 Å of In₀.₅Ga₀.₅As and 12 Å of amorphous Al₂O₃, with no vacuum. The cell is a periodic stack of 20 Å of In₀.₅Ga₀.₅As(001), at its own r²SCAN lattice in the plane, and 12 Å of amorphous Al₂O₃, of about 3.2 g/cm³. The alloy is ordered, with In and Ga in alternate planes that are normal to the interface. The channel's two faces have 13 As–Al and 4 As–H bonds, and 4 As–As between their own atoms. The film has just enough oxygen to close every shell. The learned potentials NEP89 and PET-MAD melted the film and cooled it over about 110 ps, with restraints that kept the faces' chosen bonds, the layers and a small dipole, and kept it from crystallising. It was chosen from several such quenches for a clean gap and a weak field in the channel, in r²SCAN. r²SCAN made and undid 12 defects in it, to let it settle, and relaxed its atoms and its period. A real interface has many local structures, and this is only one model. Its faces' As was allowed to bond to the film's metal but not to O, which sets a large dipole. Seven As atoms there are threefold. In HSE06 the film's bands, and probably its defects' levels with them, lie 1.7 eV lower against the channel than on a cation-terminated (001) face, and the barrier for electrons is 1.1 eV in place of 2.8. Measured barriers are nearer the latter.", "method": "Plane-wave PAW DFT in our DFT code, with waves that fade out about a cutoff of 510 eV and end at 561, the one k-point (¼, ¼, ¼) and 0.01 eV of Gaussian smearing. The meta-GGA r²SCAN and the screened hybrid HSE06 each relaxed all the atoms, at a fixed lattice. The learned potential PET-MAD, which knows no charge, relaxed 70 starts near this site and proposed 28 forms. Rough neutral single points, and then the relaxed states' orbitals, suggested which charges could be stable with the Fermi level between about -0.2 and 1.1 eV on HSE06's scale below. No charge past ±4 was tried, nor past ±2 in a cell that differs from the clean one only by an O atom or an added H. r²SCAN relaxed the likeliest forms, and some that were built by rule, with the charge +1, 0, −1, −2 or −3. In each charge that it held, it also relaxed any new form among the lowest two that another learned potential found from those forms and 32 or more distortions. That search had two rounds, whose starts and forms are counted together, repeats included. The second had more and other distortions, and handed up to twice as many forms to r²SCAN. HSE06 relaxed the lowest of them and further starts, with the charge +1, 0, −1, −2 or −3. Each charge's lowest state was then solved again, in every functional, with a free spin and a search for lower electronic states. A charge counts only if it stays at the defect. Its periodic images are removed by this study's own solution of Komsa and Pasquarello's model, with a Gaussian charge and a fitted dipole between layers of calculated permittivity, lined up at the far atoms. As a check, HSE06 relaxed each state again in a cell of twice the area, without that search. A layer's band edges are calculated apart, in the same functional on a k-mesh, and lined up by the potential at its inner atoms. They are the bulk material's, and lack a thin layer's confinement, though a monolayer's are those of the lone sheet. A crystal's have r²SCAN's shift from spin–orbit coupling, which nothing else has, and a glass's lie in the tails of its bands. No energy has vibrations or temperature.", "known_errors": "Against 10 measured levels of dangling bonds at Si and SiC under SiO₂, HSE06 was 0.58 eV off on average (28% of the gap). That failed our check, as it did no better between like cases than predicting no change. On Si its +1/0 levels were on average 0.31 eV too low (28%), and its 0/−1 levels 0.13 eV too high (12%). On SiC those of a C adatom over a second-layer C, which may not be the measured centre, were 2.01 eV too high (62%). Against 46 measured levels of main-group defects in bulk crystals, placed in the middle of such stacks' channels, HSE06 gave a value for 43, and was 0.13 eV off on average (7% of the gap). That missed our marks, but beat predicting no change between like cases. Against 24 measured levels of transition metals placed likewise, HSE06 was 0.18 eV off on average (13% of the gap). That passed our check. Against 9 measured levels in insulators, which are less surely assigned, HSE06 gave a value for 7, and was 0.54 eV off on average (8% of the insulator's calculated gap), mostly too low. That missed our marks, but beat predicting no change between like cases. Against 36 measured valence offsets at insulators, HSE06 was 0.73 eV off on average (36% of their size), mostly too low. That missed our marks, but beat predicting no change between like cases. HSE06's isotropic hyperfine couplings were a median of 22% from 9 measured ones. That missed our marks, but beat predicting no change between like cases. This stack's HSE06 barrier for holes from In₀.₅Ga₀.₅As into amorphous Al₂O₃, as a mean over its interfaces, is 1.17 eV (44%) over one laboratory's measurement. This stack's HSE06 barrier for electrons from the valence edge of In₀.₅Ga₀.₅As into amorphous Al₂O₃, as a mean over its interfaces, is 1.76 eV (52%) under the median of 2 laboratories' measurements. A 4×4 k-mesh moved r²SCAN's formation energies of seven defects by up to 0.03 eV (about 1%) in a stack on Si that is 12 Å wide, and a Si vacancy's by 0.18 eV (about 5%) in one of 11 Å. The search for forms had one round unless the method says two, and it can miss a lower one, above all in a glass. After one round, a harder search put some charge over 0.1 eV lower in r²SCAN in 18 of 70 random defects, by 0.55 eV on average (19% of those formation energies) and up to 1.3. After two, a third round did so in 8 of 50 others, by 0.47 eV on average (23% of those formation energies) and up to 1.0. A state with fewer than two unpaired electrons had our DFT code's light search for lower electronic states, and its standard one lowered none of 180 such states. In 139 defects, VASP's r²SCAN levels on the same structures differed by 0.02 eV on average (0.8% of the first layer's HSE06 gap).", "notes": ["In HSE06's charge +1, 0 and −1 a neighbouring As has moved into the vacant site and left its own, which makes another defect. So a level between such a charge and another joins two different defects.", "In HSE06 these atoms have left their sites in the clean stack, by up to 2.0 Å: in charge 0 and −1, In13. The energies and levels of such a charge include that rearrangement.", "A cell of twice the area moves HSE06's energy of charge +1 by +0.15 eV, so the values aren't converged to better than that.", "At a level outside the gap of In₀.₅Ga₀.₅As, one of the two charges would in time give its carrier to those bands. It stays at the defect here, since this thin cell's gap is wider or its own atoms hold it."], "conventions": "Edges, levels and orbitals count from each functional's own valence edge of In₀.₅Ga₀.₅As, where that layer comes nearest to the defect. A formation energy has the Fermi level there, and exchanges atoms with α-Ga. A solid element has its r²SCAN structure, a dense k-mesh, and no spin unless it's Cr, Mn, Fe, Co or Ni. A hybrid's energy for a metal is a doubtful zero, as the program often warned there of an unstable state, and its search lowered Co and Ni by 0.1 to 0.3 eV an atom. Atoms keep their numbers in the clean stack. The near atoms' places count from the defect's centre, with z across the layers. Each is at its periodic image nearest that, so a bond may cross the cell's edge. An IAO charge is an atom's charge in our DFT code's intrinsic atomic orbitals. A distortion includes any shift of whole layers against each other, which so small a cell can exaggerate.", "the_site_in_the_clean_stack_in_HSE06": {"atoms": [{"atom": "Ga30", "bonds_angstrom": ["As 2.490", "As 2.500", "As 2.509", "As 2.524"], "bond_angles_degrees": [103.9, 107.2, 108.0, 108.8, 113.5, 115.6], "iao_charge": 0.11}], "distances_between_its_neighbours_angstrom": [3.94, 4.04, 4.06, 4.06, 4.17, 4.26]}, "band_edges_eV": {"HSE06": {"In₀.₅Ga₀.₅As": {"valence": 0.0, "conduction": 0.52}, "amorphous Al₂O₃": {"valence": -3.58, "conduction": 1.85}}, "HISS": {"In₀.₅Ga₀.₅As": {"valence": 0.0, "conduction": 0.84}, "amorphous Al₂O₃": {"valence": -4.19, "conduction": 2.32}}, "TASK": {"In₀.₅Ga₀.₅As": {"valence": 0.0, "conduction": 0.83}, "amorphous Al₂O₃": {"valence": -3.32, "conduction": 2.8}}, "r²SCAN": {"In₀.₅Ga₀.₅As": {"valence": 0.0, "conduction": 0.19}, "amorphous Al₂O₃": {"valence": -2.95, "conduction": 1.42}}, "G₀W₀ from HSE06, in the bulk crystal, on HSE06's scale, with no like correction to the defect's levels": {"known_error": "G₀W₀'s edges aren't shown to be better than the hybrids'. It has no vertex terms or vibrations, its gap of Si is 1.41 eV, or 26% over the 1.12 measured at room temperature, and a start from r²SCAN made seven crystals' gaps 6 to 15% narrower.", "In₀.₅Ga₀.₅As": {"valence": -0.53, "conduction": 0.14}}}, "lowest held charges as the Fermi level rises through the gap of In₀.₅Ga₀.₅As": {"HSE06": ["+1", "−1"], "HISS": ["+1", "−1"], "TASK": ["+1", "−1", "−3"], "r²SCAN": ["+1"]}, "charge_transition_levels": [{"charges": "+1/0", "eV": {"HSE06": 0.69, "HISS": 0.8, "TASK": 0.35, "r²SCAN": 0.41}, "against In₀.₅Ga₀.₅As": {"over the conduction edge": ["HSE06", "r²SCAN"], "in the gap": ["HISS", "TASK"]}, "in_HSE06": {"both_charges_can_be_the_lowest": false, "mass_weighted_distortion_angstrom_root_u": 43.7, "note": "The two charges differ in their bonds, so the distortion and any relaxation energy include that rebonding, which may have a barrier.", "from the edges of In₀.₅Ga₀.₅As, eV": {"over_valence": 0.69, "under_conduction": -0.17}, "from the edges of amorphous Al₂O₃, eV": {"over_valence": 4.28, "under_conduction": 1.16}, "eV in a cell of twice the area": 0.54}}, {"charges": "+1/−1", "eV": {"HSE06": 0.48, "HISS": 0.58, "TASK": 0.23, "r²SCAN": 0.26}, "against In₀.₅Ga₀.₅As": {"in the gap": ["HSE06", "HISS", "TASK"], "over the conduction edge": ["r²SCAN"]}, "in_HSE06": {"both_charges_can_be_the_lowest": true, "mass_weighted_distortion_angstrom_root_u": 44.3, "note": "The two charges differ in their bonds, so the distortion and any relaxation energy include that rebonding, which may have a barrier.", "from the edges of In₀.₅Ga₀.₅As, eV": {"over_valence": 0.48, "under_conduction": 0.04}, "from the edges of amorphous Al₂O₃, eV": {"over_valence": 4.07, "under_conduction": 1.37}, "eV in a cell of twice the area": 0.4}}, {"charges": "0/−1", "eV": {"HSE06": 0.27, "HISS": 0.36, "TASK": 0.11, "r²SCAN": 0.11}, "against In₀.₅Ga₀.₅As": {"in the gap": ["HSE06", "HISS", "TASK", "r²SCAN"]}, "in_HSE06": {"both_charges_can_be_the_lowest": false, "mass_weighted_distortion_angstrom_root_u": 3.9, "from the edges of In₀.₅Ga₀.₅As, eV": {"over_valence": 0.27, "under_conduction": 0.25}, "from the edges of amorphous Al₂O₃, eV": {"over_valence": 3.85, "under_conduction": 1.58}, "at the fixed atoms of charge 0": {"vertical_level_eV": 0.53, "relaxation_energy_eV": 0.26}, "eV in a cell of twice the area": 0.26}}, {"charges": "−1/−2", "eV": {"HSE06": 0.9, "HISS": 1.08, "TASK": 0.84, "r²SCAN": 0.54}, "against In₀.₅Ga₀.₅As": {"over the conduction edge": ["HSE06", "HISS", "TASK", "r²SCAN"]}, "in_HSE06": {"both_charges_can_be_the_lowest": false, "mass_weighted_distortion_angstrom_root_u": 34.1, "note": "The two charges differ in their bonds, so the distortion and any relaxation energy include that rebonding, which may have a barrier.", "from the edges of In₀.₅Ga₀.₅As, eV": {"over_valence": 0.9, "under_conduction": -0.38}, "from the edges of amorphous Al₂O₃, eV": {"over_valence": 4.48, "under_conduction": 0.96}, "at the fixed atoms of charge −2": {"vertical_level_eV": 0.04, "relaxation_energy_eV": 0.85}, "eV in a cell of twice the area": 1.04}}, {"charges": "−1/−3", "eV": {"HSE06": 0.77, "HISS": 0.96, "TASK": 0.71, "r²SCAN": 0.5}, "against In₀.₅Ga₀.₅As": {"over the conduction edge": ["HSE06", "HISS", "r²SCAN"], "in the gap": ["TASK"]}, "in_HSE06": {"both_charges_can_be_the_lowest": true, "mass_weighted_distortion_angstrom_root_u": 33.9, "note": "The two charges differ in their bonds, so the distortion and any relaxation energy include that rebonding, which may have a barrier.", "from the edges of In₀.₅Ga₀.₅As, eV": {"over_valence": 0.77, "under_conduction": -0.25}, "from the edges of amorphous Al₂O₃, eV": {"over_valence": 4.35, "under_conduction": 1.09}, "eV in a cell of twice the area": 0.8}}, {"charges": "−2/−3", "eV": {"HSE06": 0.64, "HISS": 0.84, "TASK": 0.58, "r²SCAN": 0.46}, "against In₀.₅Ga₀.₅As": {"over the conduction edge": ["HSE06", "HISS", "r²SCAN"], "in the gap": ["TASK"]}, "in_HSE06": {"both_charges_can_be_the_lowest": false, "mass_weighted_distortion_angstrom_root_u": 6.1, "that without the shift of the whole In₀.₅Ga₀.₅As against the rest": 5.4, "from the edges of In₀.₅Ga₀.₅As, eV": {"over_valence": 0.64, "under_conduction": -0.12}, "from the edges of amorphous Al₂O₃, eV": {"over_valence": 4.22, "under_conduction": 1.22}, "at the fixed atoms of charge −2": {"vertical_level_eV": 1.01, "relaxation_energy_eV": 0.37}, "at the fixed atoms of charge −3": {"vertical_level_eV": 0.45, "relaxation_energy_eV": 0.19}, "eV in a cell of twice the area": 0.55}}], "U = E(q+1) + E(q−1) − 2E(q), in eV, by q": {"0": {"HSE06": -0.42, "HISS": -0.44, "TASK": -0.25, "r²SCAN": -0.3}, "−1": {"HSE06": 0.63, "HISS": 0.72, "TASK": 0.73, "r²SCAN": 0.43}, "−2": {"HSE06": -0.26, "HISS": -0.23, "TASK": -0.25, "r²SCAN": -0.07}}, "charge_states": [{"charge": "+1", "formation_energy_eV": {"HSE06": 2.31, "HISS": 2.61, "r²SCAN": 2.49}, "in_HSE06": {"net_spin_moment_mu_B": 0, "atoms": [{"atom": "As22", "bonds_angstrom": {"As38": 2.48, "Ga14": 2.505, "In25": 2.685, "In9": 2.735}, "bond_angles_degrees": [102.2, 104.4, 109.6, 111.7, 113.3, 114.8], "iao_charge": -0.09, "iao_charge_in_the_clean_stack": -0.16}, {"atom": "As38", "bonds_angstrom": {"As22": 2.48, "As37": 2.509, "As21": 2.513}, "bond_angles_degrees": [106.0, 106.5, 108.1], "iao_charge": 0.13, "iao_charge_in_the_clean_stack": -0.17}, {"atom": "As37", "bonds_angstrom": {"As38": 2.509, "Ga46": 2.541, "In29": 2.649, "In45": 2.666}, "bond_angles_degrees": [103.5, 105.6, 109.4, 110.9, 112.6, 114.2], "iao_charge": -0.11, "iao_charge_in_the_clean_stack": -0.18}, {"atom": "As21", "bonds_angstrom": {"As38": 2.513, "Ga16": 2.591, "In13": 2.671, "In31": 2.678}, "bond_angles_degrees": [102.9, 103.1, 107.3, 111.5, 112.9, 119.0], "iao_charge": -0.08, "iao_charge_in_the_clean_stack": -0.16}, {"atom": "In27", "bonds_angstrom": {"As35": 2.679, "As17": 2.696, "As24": 2.707, "In41": 2.933}, "bond_angles_degrees": [93.9, 99.6, 99.6, 102.8, 104.0, 148.5], "iao_charge": 0.12, "iao_charge_in_the_clean_stack": 0.24}, {"atom": "In41", "bonds_angstrom": {"As49": 2.649, "As33": 2.675, "As54": 2.709, "In27": 2.933}, "bond_angles_degrees": [100.3, 100.4, 101.3, 101.9, 103.3, 144.3], "iao_charge": 0.13, "iao_charge_in_the_clean_stack": 0.24}, {"atom": "Ga48", "bonds_angstrom": {"As56": 2.41, "As53": 2.419, "As39": 2.419}, "bond_angles_degrees": [117.3, 117.9, 119.6], "iao_charge": 0.22, "iao_charge_in_the_clean_stack": 0.11}], "distances_across_the_defect_angstrom": {"As22–As38": 2.48, "As38–As37": 2.51, "As38–As21": 2.51, "As22–As37": 3.98, "As22–As21": 4.0, "As37–As21": 4.07}, "new_bonds_angstrom": {"As21–As38": 2.51, "As22–As38": 2.48, "In27–In41": 2.93, "As37–As38": 2.51}, "broken_bonds_angstrom": {"In27–As38": 3.77, "As38–In41": 3.97, "As38–Ga48": 4.75}, "largest_move_of_a_host_atom_angstrom": {"within 5 Å": 2.46, "beyond": 0.29}, "localised_orbitals": [{"eV": 1.25, "spin": "both", "filling": 0.0, "share_on_the_near_atoms": 0.45, "largest_shares": {"As38": 0.08, "As21": 0.05, "Ga14": 0.04, "As5": 0.04}}], "included_correction_for_periodic_images_eV": 0.04, "near_atoms_angstrom": {"As38": [0.11, -0.02, -0.03], "As37": [-1.38, -1.48, 1.37], "As21": [-1.35, 1.41, -1.49], "As22": [1.34, -1.54, -1.54], "In27": [2.91, 2.41, 0.63], "Ga16": [0.35, 2.97, -2.66], "In41": [2.98, 0.33, 2.7], "In31": [-2.99, 2.79, 0.12], "Ga46": [0.05, -2.84, 2.98], "Ga14": [-0.22, -2.95, -2.9], "In25": [2.92, -2.98, 0.09], "In45": [-2.91, -0.01, 2.99], "In13": [-3.04, -0.02, -2.99], "In29": [-3.05, -2.98, -0.03], "In9": [3.16, -0.12, -3.0], "As5": [-0.75, -0.83, -4.32], "As24": [1.46, 4.15, -0.85], "As54": [1.45, -1.26, 4.27], "Ga48": [-0.26, 3.3, 3.36], "As17": [4.51, 1.26, -1.22], "As39": [-1.45, 4.39, 1.56], "As53": [-1.37, 1.48, 4.51], "As33": [4.55, -1.5, 1.54], "As35": [4.58, 4.3, 1.55], "As49": [4.58, 1.47, 4.47], "As56": [1.43, 4.51, 4.58]}}, "change of HSE06's formation energy in a cell of twice the area, eV": 0.15, "higher_forms_without_the_electronic_search": {"r²SCAN": [{"eV_higher": 0.25, "net_spin_moment_mu_B": 0, "new_bonds_angstrom": {"As21–As37": 2.51, "As22–As37": 2.51, "In29–In45": 3.0, "As37–As38": 2.51}, "broken_bonds_angstrom": {"In29–As37": 3.8, "As37–In45": 3.9, "As37–Ga46": 4.77}}, {"eV_higher": 0.41, "net_spin_moment_mu_B": 0, "new_bonds_angstrom": {"As2–Al115": 2.79, "In13–Ga16": 2.66, "As21–As22": 2.5, "As21–As37": 2.49, "As21–As38": 2.51}, "broken_bonds_angstrom": {"As2–In13": 4.23, "In13–As18": 4.35, "Ga16–As21": 4.64, "As21–In31": 4.46}}, {"eV_higher": 0.79, "net_spin_moment_mu_B": 0, "new_bonds_angstrom": {"As21–As22": 2.54, "As22–As37": 2.52, "As22–As38": 2.48}, "broken_bonds_angstrom": {"As5–Ga14": 3.01, "In9–As22": 4.7, "Ga14–As22": 3.82, "As22–In25": 4.39}}, {"eV_higher": 0.83, "net_spin_moment_mu_B": 0, "new_bonds_angstrom": {"Ga14–In25": 2.98, "As21–As22": 2.55, "As22–As37": 2.52, "As22–As38": 2.46}, "broken_bonds_angstrom": {"As5–Al115": 3.34, "In9–As22": 4.65, "Ga14–As22": 3.95, "As22–In25": 3.82}}]}}, {"charge": "0", "formation_energy_eV": {"HSE06": 3.0, "HISS": 3.41, "r²SCAN": 2.89}, "in_HSE06": {"net_spin_moment_mu_B": 1, "atoms": [{"atom": "As22", "bonds_angstrom": {"As21": 2.479, "Ga14": 2.538, "In25": 2.672, "In9": 2.774}, "bond_angles_degrees": [100.9, 107.7, 109.8, 111.4, 112.9, 114.3], "iao_charge": -0.1, "iao_charge_in_the_clean_stack": -0.16}, {"atom": "As38", "bonds_angstrom": {"As21": 2.498, "Ga48": 2.549, "In41": 2.657, "In27": 2.659}, "bond_angles_degrees": [102.9, 108.5, 109.3, 110.9, 112.2, 112.7], "iao_charge": -0.1, "iao_charge_in_the_clean_stack": -0.17}, {"atom": "As37", "bonds_angstrom": {"As21": 2.483, "Ga46": 2.507, "In45": 2.659, "In29": 2.723}, "bond_angles_degrees": [102.2, 106.7, 107.1, 107.9, 114.1, 117.8], "iao_charge": -0.1, "iao_charge_in_the_clean_stack": -0.18}, {"atom": "As21", "bonds_angstrom": {"As22": 2.479, "As37": 2.483, "As38": 2.498, "In13": 2.998}, "bond_angles_degrees": [93.5, 106.6, 108.9, 109.0, 117.5, 120.0], "iao_charge": 0.15, "iao_charge_in_the_clean_stack": -0.16}, {"atom": "As2", "bonds_angstrom": {"H107": 1.525, "Ga12": 2.474, "Al188": 2.488, "Al115": 2.778}, "bond_angles_degrees": [75.2, 88.1, 88.1, 91.6, 117.4, 167.3], "iao_charge": -0.17, "iao_charge_in_the_clean_stack": -0.11}, {"atom": "In13", "bonds_angstrom": {"Ga16": 2.756, "As5": 2.784, "As21": 2.998, "In31": 3.087}, "bond_angles_degrees": [85.2, 99.1, 99.5, 104.3, 107.5, 150.5], "iao_charge": 0.18, "iao_charge_in_the_clean_stack": 0.3}, {"atom": "As18", "bonds_angstrom": {"Ga26": 2.45, "Ga10": 2.517, "In29": 2.589}, "bond_angles_degrees": [95.4, 99.6, 103.7], "iao_charge": -0.24, "iao_charge_in_the_clean_stack": -0.17}, {"atom": "Ga16", "bonds_angstrom": {"As24": 2.41, "As6": 2.457, "As7": 2.499, "In13": 2.756}, "bond_angles_degrees": [100.1, 103.1, 107.4, 110.4, 117.5, 118.1], "iao_charge": -0.05, "iao_charge_in_the_clean_stack": 0.07}], "distances_across_the_defect_angstrom": {"As22–As21": 2.48, "As37–As21": 2.48, "As38–As21": 2.5, "As38–As37": 3.99, "As22–As37": 4.04, "As22–As38": 4.05}, "new_bonds_angstrom": {"As2–Al115": 2.78, "In13–Ga16": 2.76, "In13–In31": 3.09, "As21–As22": 2.48, "As21–As37": 2.48, "As21–As38": 2.5}, "broken_bonds_angstrom": {"As2–In13": 3.93, "In13–As18": 3.95, "Ga16–As21": 4.55, "As21–In31": 4.12}, "largest_move_of_a_host_atom_angstrom": {"within 5 Å": 2.7, "beyond": 0.35}, "hirshfeld_spins": {"In13": 0.2, "Ga16": 0.14, "In31": 0.14, "As6": 0.08}, "hyperfine_couplings_MHz": [{"atom": "In31", "isotope": "In-115", "isotropic": 348.5, "principal_values": [285.5, 290.6, 469.2]}, {"atom": "In13", "isotope": "In-115", "isotropic": -307.8, "principal_values": [-407.2, -391.3, -125.0]}, {"atom": "Ga16", "isotope": "Ga-69", "isotropic": 308.4, "principal_values": [260.8, 265.1, 399.4]}, {"atom": "As21", "isotope": "As-75", "isotropic": 153.0, "principal_values": [144.9, 148.6, 165.5]}], "localised_orbitals": [{"eV": 0.5, "spin": "down", "filling": 0.0, "share_on_the_near_atoms": 0.54, "largest_shares": {"In13": 0.17, "Ga16": 0.13, "In31": 0.13, "As6": 0.07}}, {"eV": 1.04, "spin": "up", "filling": 0.0, "share_on_the_near_atoms": 0.48, "largest_shares": {"As21": 0.08, "As38": 0.07, "In13": 0.05, "As37": 0.05}}, {"eV": 1.08, "spin": "down", "filling": 0.0, "share_on_the_near_atoms": 0.45, "largest_shares": {"As21": 0.08, "As38": 0.06, "In13": 0.05, "As37": 0.04}}], "included_correction_for_periodic_images_eV": -0.02, "near_atoms_angstrom": {"As21": [-0.04, -0.21, 0.04], "As38": [1.38, 1.2, 1.54], "As22": [1.44, -1.59, -1.4], "As37": [-1.35, -1.72, 1.51], "In13": [-1.36, 1.14, -2.29], "Ga14": [-0.28, -2.87, -2.76], "In31": [-3.05, 2.59, -0.15], "In27": [3.02, 2.68, 0.07], "Ga48": [-0.07, 2.76, 2.95], "In45": [-2.91, -0.17, 3.01], "In41": [3.05, -0.26, 3.01], "In25": [2.96, -3.18, 0.11], "In29": [-3.16, -2.98, -0.08], "In9": [3.13, -0.11, -3.04], "Ga16": [0.37, 3.18, -2.96], "Ga46": [0.04, -3.12, 3.04], "As5": [-1.06, -0.87, -4.19], "As24": [1.46, 4.36, -1.16], "As18": [-4.36, -1.37, -1.72], "As6": [2.01, 1.94, -4.29], "Ga26": [-5.79, -0.34, -0.02], "H107": [-3.4, 2.61, -4.19], "Al115": [-2.69, 0.15, -5.99], "As2": [-4.53, 1.65, -4.55], "As7": [-0.51, 5.03, -4.39], "Ga12": [5.83, 2.67, -2.86], "Ga10": [5.97, -3.0, -2.87], "Al188": [-4.54, 2.65, -6.83]}}, "change of HSE06's formation energy in a cell of twice the area, eV": 0.0, "higher_forms_without_the_electronic_search": {"HSE06": [{"eV_higher": 0.11, "net_spin_moment_mu_B": 1, "new_bonds_angstrom": {"In13–Al115": 2.76, "As21–As38": 2.53, "As22–As38": 2.48, "In27–In41": 2.92, "As37–As38": 2.51}, "broken_bonds_angstrom": {"As5–Al115": 3.34, "In27–As38": 3.77, "As38–In41": 3.96, "As38–Ga48": 4.71}}], "r²SCAN": [{"eV_higher": 0.16, "net_spin_moment_mu_B": 1, "new_bonds_angstrom": {"In13–Al115": 2.76, "As21–As38": 2.54, "As22–As38": 2.48, "In27–In41": 2.92, "As37–As38": 2.52}, "broken_bonds_angstrom": {"As5–Al115": 3.32, "In27–As38": 3.75, "As38–In41": 3.95, "As38–Ga48": 4.69}}, {"eV_higher": 0.34, "net_spin_moment_mu_B": 1, "new_bonds_angstrom": {"In13–Al115": 2.82, "Ga14–In25": 2.85, "As21–As22": 2.55, "As22–As37": 2.53, "As22–As38": 2.46}, "broken_bonds_angstrom": {"As2–In13": 3.31, "As5–Al115": 3.85, "In9–As22": 4.42, "Ga14–As22": 3.96, "As22–In25": 3.86}}, {"eV_higher": 0.4, "net_spin_moment_mu_B": 1, "new_bonds_angstrom": {"In13–In31": 2.94, "As21–As22": 2.46, "As21–As37": 2.47, "As21–As38": 2.76}, "broken_bonds_angstrom": {"As2–In13": 3.75, "Ga16–As21": 4.89, "As21–In31": 4.05}}, {"eV_higher": 0.68, "net_spin_moment_mu_B": 1, "new_bonds_angstrom": {"As21–As22": 2.55, "As22–As37": 2.52, "As22–As38": 2.48}, "broken_bonds_angstrom": {"As5–Ga14": 3.23, "In9–As22": 4.64, "Ga14–As22": 3.77, "As22–In25": 3.78}}, {"eV_higher": 1.02, "net_spin_moment_mu_B": 1, "new_bonds_angstrom": {"As22–As37": 2.59}, "broken_bonds_angstrom": {"In9–As22": 4.14}}]}}, {"charge": "−1", "formation_energy_eV": {"HSE06": 3.27, "HISS": 3.77, "r²SCAN": 3.0}, "in_HSE06": {"net_spin_moment_mu_B": 0, "atoms": [{"atom": "As22", "bonds_angstrom": {"As21": 2.473, "Ga14": 2.549, "In25": 2.663, "In9": 2.8}, "bond_angles_degrees": [100.7, 108.8, 109.3, 112.1, 112.4, 113.4], "iao_charge": -0.11, "iao_charge_in_the_clean_stack": -0.16}, {"atom": "As38", "bonds_angstrom": {"As21": 2.498, "Ga48": 2.549, "In41": 2.644, "In27": 2.662}, "bond_angles_degrees": [103.8, 107.8, 108.5, 110.5, 112.2, 113.6], "iao_charge": -0.11, "iao_charge_in_the_clean_stack": -0.17}, {"atom": "As37", "bonds_angstrom": {"As21": 2.497, "Ga46": 2.507, "In45": 2.66, "In29": 2.732}, "bond_angles_degrees": [101.9, 107.7, 107.8, 108.0, 114.0, 116.4], "iao_charge": -0.11, "iao_charge_in_the_clean_stack": -0.18}, {"atom": "As21", "bonds_angstrom": {"As22": 2.473, "As37": 2.497, "As38": 2.498, "In13": 2.977}, "bond_angles_degrees": [95.7, 105.9, 108.7, 110.2, 117.4, 118.3], "iao_charge": 0.16, "iao_charge_in_the_clean_stack": -0.16}, {"atom": "As2", "bonds_angstrom": {"H107": 1.526, "Al188": 2.486, "Ga12": 2.486, "Al115": 2.769}, "bond_angles_degrees": [75.5, 87.3, 87.8, 91.7, 117.5, 166.9], "iao_charge": -0.17, "iao_charge_in_the_clean_stack": -0.11}, {"atom": "In13", "bonds_angstrom": {"Ga16": 2.653, "As5": 2.836, "In31": 2.855, "As21": 2.977}, "bond_angles_degrees": [87.1, 96.9, 104.0, 104.4, 106.4, 147.0], "iao_charge": 0.12, "iao_charge_in_the_clean_stack": 0.3}, {"atom": "As18", "bonds_angstrom": {"Ga26": 2.451, "Ga10": 2.499, "In29": 2.585}, "bond_angles_degrees": [95.8, 100.0, 104.4], "iao_charge": -0.24, "iao_charge_in_the_clean_stack": -0.17}, {"atom": "Ga16", "bonds_angstrom": {"As24": 2.431, "As6": 2.448, "As7": 2.528, "In13": 2.653}, "bond_angles_degrees": [99.3, 106.0, 107.6, 108.2, 116.3, 118.5], "iao_charge": -0.1, "iao_charge_in_the_clean_stack": 0.07}], "distances_across_the_defect_angstrom": {"As22–As21": 2.47, "As37–As21": 2.5, "As38–As21": 2.5, "As38–As37": 3.99, "As22–As37": 4.04, "As22–As38": 4.08}, "new_bonds_angstrom": {"As2–Al115": 2.77, "In13–Ga16": 2.65, "In13–In31": 2.85, "As21–As22": 2.47, "As21–As37": 2.5, "As21–As38": 2.5}, "broken_bonds_angstrom": {"As2–In13": 3.92, "In13–As18": 4.01, "Ga16–As21": 4.44, "As21–In31": 4.02}, "largest_move_of_a_host_atom_angstrom": {"within 5 Å": 2.68, "beyond": 0.36}, "included_correction_for_periodic_images_eV": -0.03, "near_atoms_angstrom": {"As21": [0.0, -0.19, 0.0], "As38": [1.39, 1.21, 1.54], "As22": [1.45, -1.58, -1.43], "As37": [-1.35, -1.69, 1.47], "In13": [-1.38, 1.2, -2.23], "In31": [-3.06, 2.4, -0.26], "Ga14": [-0.29, -2.87, -2.77], "Ga48": [-0.09, 2.77, 2.91], "In27": [3.02, 2.69, 0.04], "In45": [-2.92, -0.17, 2.98], "In41": [3.04, -0.25, 3.0], "Ga16": [0.34, 3.08, -2.99], "In25": [2.94, -3.18, 0.1], "Ga46": [0.03, -3.12, 3.01], "In29": [-3.16, -2.99, -0.1], "As5": [-1.07, -0.85, -4.16], "In9": [3.15, -0.08, -3.08], "As24": [1.43, 4.32, -1.2], "As18": [-4.39, -1.4, -1.72], "As6": [2.1, 2.01, -4.32], "Ga26": [-5.81, -0.35, -0.02], "H107": [-3.37, 2.61, -4.2], "Al115": [-2.69, 0.15, -5.96], "As2": [-4.52, 1.66, -4.54], "As7": [-0.51, 5.01, -4.37], "Ga12": [5.86, 2.71, -2.82], "Ga10": [5.94, -3.03, -2.87], "Al188": [-4.53, 2.66, -6.82]}}, "change of HSE06's formation energy in a cell of twice the area, eV": -0.01, "higher_forms_without_the_electronic_search": {"r²SCAN": [{"eV_higher": 0.21, "net_spin_moment_mu_B": 0, "new_bonds_angstrom": {"As2–Al115": 2.79, "As6–Al118": 2.63, "In13–Ga16": 2.67, "In13–As22": 2.72, "As21–As37": 2.5, "As21–As38": 2.49}, "broken_bonds_angstrom": {"As2–In13": 4.98, "In13–As18": 4.65, "Ga16–As21": 4.34}}, {"eV_higher": 0.46, "net_spin_moment_mu_B": 0}, {"eV_higher": 0.5, "net_spin_moment_mu_B": 0, "new_bonds_angstrom": {"As1–As22": 2.67, "As6–Al118": 2.64}}, {"eV_higher": 0.56, "net_spin_moment_mu_B": 0, "new_bonds_angstrom": {"In13–Al115": 2.67, "As21–As38": 2.54, "As22–As38": 2.48, "In27–In41": 2.92, "As37–As38": 2.51}, "broken_bonds_angstrom": {"As2–In13": 3.44, "As5–Al115": 3.73, "In27–As38": 3.74, "As38–In41": 3.85, "As38–Ga48": 4.59}}, {"eV_higher": 0.81, "net_spin_moment_mu_B": 0, "new_bonds_angstrom": {"As2–Al115": 2.79, "As6–Al118": 2.73, "In13–Ga16": 2.65, "In13–In31": 2.93, "As21–As22": 2.53, "As21–As37": 2.47, "As21–As38": 2.49}, "broken_bonds_angstrom": {"As2–In13": 3.88, "In13–As18": 4.12, "In13–As21": 4.39, "Ga16–As21": 5.66, "As21–In31": 4.99}}, {"eV_higher": 0.88, "net_spin_moment_mu_B": 0, "new_bonds_angstrom": {"As22–As37": 2.63}, "broken_bonds_angstrom": {"In9–As22": 3.97}}]}}, {"charge": "−2", "formation_energy_eV": {"HSE06": 4.17, "HISS": 4.85, "r²SCAN": 3.54}, "in_HSE06": {"net_spin_moment_mu_B": 1, "atoms": [{"atom": "As22", "bonds_angstrom": {"Ga14": 2.467, "In25": 2.647, "In9": 2.678}, "bond_angles_degrees": [108.0, 113.5, 116.0], "iao_charge": -0.09, "iao_charge_in_the_clean_stack": -0.16}, {"atom": "As38", "bonds_angstrom": {"Ga48": 2.454, "In27": 2.592, "In41": 2.597}, "bond_angles_degrees": [94.0, 101.4, 104.3], "iao_charge": -0.24, "iao_charge_in_the_clean_stack": -0.17}, {"atom": "As37", "bonds_angstrom": {"Ga46": 2.446, "In45": 2.6, "In29": 2.615}, "bond_angles_degrees": [96.2, 100.2, 103.9], "iao_charge": -0.25, "iao_charge_in_the_clean_stack": -0.18}, {"atom": "As21", "bonds_angstrom": {"Ga16": 2.483, "In13": 2.594, "In31": 2.636}, "bond_angles_degrees": [94.8, 108.3, 115.9], "iao_charge": -0.21, "iao_charge_in_the_clean_stack": -0.16}], "distances_across_the_defect_angstrom": {"As38–As37": 3.48, "As38–As21": 3.73, "As22–As21": 3.94, "As22–As37": 3.97, "As37–As21": 4.03, "As22–As38": 4.13}, "largest_move_of_a_host_atom_angstrom": {"within 5 Å": 0.28, "beyond": 0.11}, "hirshfeld_spins": {"As22": 0.56}, "hyperfine_couplings_MHz": [{"atom": "As22", "isotope": "As-75", "isotropic": 188.1, "principal_values": [-3.3, -1.3, 569.0]}, {"atom": "As21", "isotope": "As-75", "isotropic": 117.7, "principal_values": [94.1, 95.7, 163.2]}, {"atom": "As1", "isotope": "As-75", "isotropic": 110.3, "principal_values": [89.7, 92.7, 148.5]}, {"atom": "In9", "isotope": "In-115", "isotropic": -90.4, "principal_values": [-98.3, -94.7, -78.1]}], "localised_orbitals": [{"eV": -0.08, "spin": "down", "filling": 1.0, "share_on_the_near_atoms": 0.39, "largest_shares": {"As38": 0.12, "As21": 0.06, "As37": 0.04, "As35": 0.04}}, {"eV": -0.03, "spin": "up", "filling": 1.0, "share_on_the_near_atoms": 0.37, "largest_shares": {"As38": 0.1, "As37": 0.09, "In29": 0.03, "In27": 0.03}}, {"eV": 0.03, "spin": "down", "filling": 1.0, "share_on_the_near_atoms": 0.35, "largest_shares": {"As37": 0.07, "As38": 0.07, "As21": 0.05, "As20": 0.05}}, {"eV": 0.12, "spin": "up", "filling": 1.0, "share_on_the_near_atoms": 0.36, "largest_shares": {"As21": 0.11, "As20": 0.09, "As22": 0.08, "As4": 0.06}}, {"eV": 1.0, "spin": "down", "filling": 0.0, "share_on_the_near_atoms": 0.67, "largest_shares": {"As22": 0.44}}], "included_correction_for_periodic_images_eV": 0.17, "near_atoms_angstrom": {"As37": [-1.14, -1.35, 1.41], "As38": [1.17, 1.25, 1.48], "As21": [-1.12, 1.48, -1.46], "As22": [1.46, -1.49, -1.58], "In31": [-2.83, 2.82, 0.03], "Ga14": [-0.17, -2.83, -2.86], "In27": [2.94, 2.74, 0.3], "In13": [-2.95, 0.21, -2.79], "In29": [-2.92, -2.83, 0.19], "In45": [-2.82, -0.14, 2.98], "In25": [2.9, -2.92, 0.12], "Ga48": [0.1, 2.87, 2.98], "Ga16": [0.24, 3.11, -2.75], "Ga46": [-0.09, -2.88, 3.0], "In41": [2.92, 0.05, 2.98], "In9": [3.15, 0.0, -3.04], "As5": [-0.76, -0.77, -4.36]}}, "change of HSE06's formation energy in a cell of twice the area, eV": 0.13, "higher_forms_without_the_electronic_search": {"HSE06": [{"eV_higher": 0.24, "net_spin_moment_mu_B": 1, "new_bonds_angstrom": {"As2–Al115": 2.77, "In13–Ga16": 2.65, "In13–In31": 2.85, "As21–As22": 2.47, "As21–As37": 2.52, "As21–As38": 2.64}, "broken_bonds_angstrom": {"As2–In13": 4.12, "In13–As18": 4.01, "Ga16–As21": 4.4, "As21–In31": 4.11}}], "r²SCAN": [{"eV_higher": 0.29, "net_spin_moment_mu_B": 1, "new_bonds_angstrom": {"As2–Al115": 2.77, "In13–Ga16": 2.65, "In13–In31": 2.85, "As21–As22": 2.48, "As21–As37": 2.53, "As21–As38": 2.62}, "broken_bonds_angstrom": {"As2–In13": 4.1, "In13–As18": 4.02, "Ga16–As21": 4.41, "As21–In31": 4.08}}, {"eV_higher": 0.72, "net_spin_moment_mu_B": 1, "new_bonds_angstrom": {"As5–As21": 2.45, "As6–Al118": 2.59, "In13–In31": 2.82}, "broken_bonds_angstrom": {"As2–In13": 3.15, "As5–In13": 3.65, "As21–In31": 4.35}}]}}, {"charge": "−3", "formation_energy_eV": {"HSE06": 4.81, "HISS": 5.69, "r²SCAN": 4.0}, "in_HSE06": {"net_spin_moment_mu_B": 0, "atoms": [{"atom": "As22", "bonds_angstrom": {"Ga14": 2.422, "In25": 2.608, "In9": 2.642}, "bond_angles_degrees": [100.0, 103.8, 105.1], "iao_charge": -0.23, "iao_charge_in_the_clean_stack": -0.16}, {"atom": "As38", "bonds_angstrom": {"Ga48": 2.45, "In41": 2.596, "In27": 2.6}, "bond_angles_degrees": [93.8, 102.1, 105.4], "iao_charge": -0.22, "iao_charge_in_the_clean_stack": -0.17}, {"atom": "As37", "bonds_angstrom": {"Ga46": 2.443, "In45": 2.588, "In29": 2.62}, "bond_angles_degrees": [96.9, 101.6, 103.7], "iao_charge": -0.23, "iao_charge_in_the_clean_stack": -0.18}, {"atom": "As21", "bonds_angstrom": {"Ga16": 2.475, "In13": 2.587, "In31": 2.611}, "bond_angles_degrees": [95.7, 110.4, 115.5], "iao_charge": -0.22, "iao_charge_in_the_clean_stack": -0.16}], "distances_across_the_defect_angstrom": {"As38–As37": 3.49, "As22–As37": 3.67, "As22–As21": 3.73, "As38–As21": 3.74, "As22–As38": 3.79, "As37–As21": 4.06}, "largest_move_of_a_host_atom_angstrom": {"within 5 Å": 0.29, "beyond": 0.12}, "localised_orbitals": [{"eV": 0.11, "spin": "both", "filling": 1.0, "share_on_the_near_atoms": 0.39, "largest_shares": {"As37": 0.09, "As1": 0.07, "As4": 0.06, "As38": 0.06}}, {"eV": 0.18, "spin": "both", "filling": 1.0, "share_on_the_near_atoms": 0.4, "largest_shares": {"As37": 0.1, "As38": 0.08, "As22": 0.04, "As21": 0.03}}, {"eV": 0.53, "spin": "both", "filling": 1.0, "share_on_the_near_atoms": 0.52, "largest_shares": {"As22": 0.18, "As21": 0.14, "As20": 0.08, "As19": 0.05}}], "included_correction_for_periodic_images_eV": 0.38, "near_atoms_angstrom": {"As38": [1.15, 1.22, 1.48], "As22": [1.25, -1.33, -1.33], "As37": [-1.18, -1.37, 1.42], "As21": [-1.18, 1.51, -1.44], "Ga14": [-0.03, -2.82, -2.75], "In27": [2.92, 2.69, 0.27], "In13": [-2.94, 0.16, -2.77], "In31": [-2.9, 2.82, 0.01], "In25": [2.83, -2.92, -0.01], "In29": [-2.93, -2.86, 0.16], "Ga48": [0.07, 2.84, 2.97], "In41": [2.9, 0.0, 2.94], "In45": [-2.86, -0.17, 2.98], "Ga16": [0.2, 3.07, -2.78], "Ga46": [-0.1, -2.92, 2.97], "In9": [3.0, -0.17, -2.94], "As5": [-0.75, -0.75, -4.34]}}, "change of HSE06's formation energy in a cell of twice the area, eV": 0.05, "higher_forms_without_the_electronic_search": {"r²SCAN": [{"eV_higher": 0.39, "net_spin_moment_mu_B": 0}, {"eV_higher": 0.71, "net_spin_moment_mu_B": 0, "new_bonds_angstrom": {"As2–Al115": 2.77, "In13–Ga16": 2.65, "In13–In31": 2.85, "As21–As22": 2.48, "As21–As37": 2.54, "As21–As38": 2.72}, "broken_bonds_angstrom": {"As2–In13": 4.27, "In13–As18": 4.04, "Ga16–As21": 4.41, "As21–In31": 4.2}}]}}], "agreement_of_the_functionals": {"formation_energies_of_one_sign": "5 of 5"}, "run_times": ["r²SCAN relaxation in our DFT code, 49 runs (246 to 247 atoms): 162 to 2,519 s each on 16 vCPUs (AMD EPYC, AMD EPYC 9755, Intel Xeon, Intel Xeon 6975P-C).", "search of the defect's forms with the learned potential PET-MAD, 2 runs (246 atoms): 235 to 387 s each on 16 vCPUs (AMD EPYC).", "r²SCAN single point with a search for lower states in our DFT code, 3 runs (246 to 247 atoms): 108 to 238 s each on 32 vCPUs (AMD EPYC).", "r²SCAN rough single points on the proposed forms in our DFT code, 5 runs (246 atoms): 78 to 261 s each on 16 vCPUs (AMD EPYC, Intel Xeon).", "relaxations with a learned potential, and not DFT, 10 runs (246 atoms): 5 to 19 s each on one shared H100.", "r²SCAN relaxation in our DFT code, 11 runs (246 to 247 atoms): 14 to 27 s each on one H100.", "r²SCAN single point with a search for lower states in our DFT code, 3 runs (246 atoms): 15 to 20 s each on one H100.", "HSE06 relaxation in our DFT code (247 atoms): 280 s on 32 vCPUs (AMD EPYC).", "HSE06 single point with a search for lower states in our DFT code (247 atoms): 54 s on one H200.", "HSE06 relaxation in our DFT code, 13 runs (246 to 493 atoms): 22 to 155 s each on one H100.", "HSE06 single point with a search for lower states in our DFT code, 10 runs (246 atoms): 53 to 95 s each on one H100.", "HISS single point with a search for lower states in our DFT code, 5 runs (246 atoms): 67 to 78 s each on one H100.", "HISS single point with a search for lower states in our DFT code (247 atoms): 81 s on one H200.", "TASK single point with a search for lower states in our DFT code, 5 runs (246 atoms): 15 to 22 s each on one H100.", "TASK single point with a search for lower states in our DFT code (247 atoms): 102 s on 32 vCPUs (AMD EPYC).", "HSE06 relaxation in our DFT code (494 atoms): 60 s on one H200."]}